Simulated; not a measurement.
{"formula": "GeSi3", "space_group": "P-4m2", "property": "a dopant's or impurity's charge states, levels and formation energy", "of": {"defect": "interstitial Pd"}, "series": ["Guests between the atoms in GeSi3 (P-4m2)", "Pd between the atoms in different crystals"], "results": {"r²SCAN": {"method": {"name": "r²SCAN supercell at one k-point, searched from several starting structures in PBEsol, corrected for its size, and set against HSE06's band edges, with the energies of the states that are stable or nearly so from a larger supercell of 96 atoms at four k-points", "program": "VASP 6.6.1 for the supercells and the alignment of the band edges, and our DFT code for the host's permittivities, gap in HSE06 and competing phases, with our own scripts for the search, the relaxations and the size correction", "known_error": "As it's run here, against 10 measured levels of interstitials (all in Si or Ge), this method was 0.08 eV off on average, or 7% of the gap (18% at worst), where guessing mid-gap is 27% off. Any that it didn't find in the gap (2) count as at its edge. That passed our mark. As it's run here, against 33 measured levels of 4d and 5d metals on a site (21 in Si or Ge), this method was 0.18 eV off on average, or 14% of the gap (35% at worst), and mostly too high, where guessing mid-gap is 26% off. Any that it didn't find in the gap (5) count as at its edge. That passed our mark. For impurities of all sorts it missed our pass mark in Ge, since it lacked over a fifth of the levels and it often mistook the change from one guest to another: 29 levels were 24% of the gap off on average, and mostly too high. The tests of the method as it's run here weren't blind: the calculation, and our rules for which values count, were refined after results on those cases had been seen, though nothing was fitted to them. Formation energies were checked only for 8 interstitial 3d metals in Si, and were 0.43 eV (16%) from measured ones on average, and mostly too low.", "formation_energies": "They are VASP's, all lowered by 0.03 eV, which is our DFT code's difference from it on single points at a charge of 0, each with its own elements. That is because VASP's PAW files here are lighter."}, "values": {"host_band_gap_in_HSE06_eV": 0.92, "stable_charges": [0], "further_charges_may_be_stable": true, "transition_levels": [], "formation_energy_with_fermi_level_at_valence_band_top_eV": {"+2": 2.46, "+1": 2.11, "0": 1.87}, "formation_energy_with_fermi_level_in_mid_gap_eV": 1.87, "growth_for_these_energies": {"favours_the_defect": "most", "chemical_potentials_from_elements_at_0_K_eV": {"Pd": -1.02}, "in_equilibrium_with": ["the phases into which the crystal would decompose, in its place", "elemental Si", "solid Pd₂Si from the Materials Project"]}}, "bader_charges": {"method": "Bader's partition of r²SCAN's density in our DFT code, on VASP's structures and spins, in units of e. They are usually much smaller than formal charges.", "doubt": "For this defect, or for many in silicon, our DFT code warned of the partition, or left some electrons in basins without a nucleus. So all these charges may be far off.", "by_the_cell's_charge": {"0": {"guest": -0.39, "nearest_neighbours": [{"element": "Ge", "count": 4, "mean_charge": -0.34, "in_the_perfect_crystal": -0.38}, {"element": "Si", "count": 6, "mean_charge": 0.08, "in_the_perfect_crystal": 0.13}]}}}, "second_code": {"method": "Our DFT code repeated the stable states in r²SCAN as single points on VASP's structures and spins, with its own PAW files and its own energies of the elements. It then searched each for a lower electronic state, with the spin free and the atoms held. The structures, the band edges, any change in a larger supercell and any hydrogen-like estimate are taken from the first calculation, so those aren't checked.", "formation_energy_from_the_elements_in_mid_gap": {"VASP_eV": 0.88, "dft_eV": 0.84, "difference_as_percent": -3.8}, "search_by_charge": {"0": "It found no state more than 0.05 eV lower."}}}, "HSE06": {"method": {"name": "HSE06 supercell at one k-point, with the atoms relaxed from where r²SCAN left them after a search in PBEsol, and corrected for its size, with r²SCAN's changes of energy in a larger supercell of 96 atoms at four k-points", "program": "Our DFT code, after the semilocal runs in VASP 6.6.1, with our own scripts for the search, the relaxations and the size correction", "known_error": "As it's run here, against 9 measured levels of interstitials (all in Si or Ge), this method was 0.13 eV off on average, or 12% of the gap (28% at worst), where guessing mid-gap is 26% off. Any that it didn't find in the gap (2) count as at its edge. That missed our pass mark, since it lacked over a fifth of the levels. It gave no value for 1 more. As it's run here, against 33 measured levels of 4d and 5d metals on a site (21 in Si or Ge), this method was 0.12 eV off on average, or 10% of the gap (32% at worst), and mostly too high, where guessing mid-gap is 26% off. Any that it didn't find in the gap (6) count as at its edge. That passed our mark. For impurities of all sorts it missed our pass mark in Ge, since it lacked over a fifth of the levels and it often mistook the change from one guest to another: 30 levels were 24% of the gap off on average, and mostly too high. The tests of the method as it's run here weren't blind: the calculation, and our rules for which values count, were refined after results on those cases had been seen, though nothing was fitted to them."}, "values": {"host_band_gap_eV": 0.91, "stable_charges": [0], "further_charges_may_be_stable": true, "transition_levels": []}}, "DD-RSH-CAM": {"method": {"name": "DD-RSH-CAM supercell at one k-point, with the atoms relaxed from where r²SCAN left them after a search in PBEsol, and corrected for its size, with r²SCAN's changes of energy in a larger supercell of 96 atoms at four k-points", "program": "Our DFT code, after the semilocal runs in VASP 6.6.1, with our own scripts for the search, the relaxations and the size correction", "known_error": "As it's run here, against 9 measured levels of interstitials (all in Si or Ge), this method was 0.23 eV off on average, or 20% of the gap (54% at worst), and mostly too high, where guessing mid-gap is 26% off. Any that it didn't find in the gap (2) count as at its edge. That missed our pass mark, since it lacked over a fifth of the levels. It gave no value for 1 more. As it's run here, against 31 measured levels of 4d and 5d metals on a site (21 in Si or Ge), this method was 0.17 eV off on average, or 13% of the gap (32% at worst), and mostly too high, where guessing mid-gap is 25% off. Any that it didn't find in the gap (6) count as at its edge. That passed our mark. It gave no value for 2 more. For impurities of all sorts it missed our pass mark in Ge, since it lacked over a fifth of the levels and it often mistook the change from one guest to another: 30 levels were 23% of the gap off on average, and mostly too high. The tests of the method as it's run here weren't blind: the calculation, and our rules for which values count, were refined after results on those cases had been seen, though nothing was fitted to them."}, "values": {"host_band_gap_eV": 0.86, "stable_charges": [0], "further_charges_may_be_stable": true, "transition_levels": []}}}, "agreement": "The functionals r²SCAN, HSE06 and DD-RSH-CAM agree that this defect stays neutral, with no donor or acceptor level. Further charges may be stable in each. These results aren't independent: the hybrids start from r²SCAN's structures and spins, or from each other's, and try no other charge, and r²SCAN takes HSE06's band edges.", "formation_energy_from_the_elements_in_mid_gap": {"about": "The guest comes from its element at 0 K, and any atom that it replaces returns to its own, so no compound limits their chemical potentials. The Fermi level is in the middle of HSE06's gap, and each method has its own lowest charge there. The elements have r²SCAN's structures and magnetic orders in each method, but for weak moments and moves worth under 0.05 eV, and any change that r²SCAN found in a larger supercell is added in each. Unless it's noted otherwise, the r²SCAN and rev-vdW-DF2 values are VASP's, shifted by our DFT code's difference from it on single points in r²SCAN. The HSE06 value comes from the same code and supercells as its levels, with no dispersion forces. The rev-vdW-DF2 value comes from single points in VASP on r²SCAN's structures and spins, at each charge within 0.5 eV of the lowest in r²SCAN. HSE06's and rev-vdW-DF2's formation energies haven't been checked against measurements. HSE06's value rests on elemental Pd, and a hybrid is poorly suited to a metal with partly filled d bands.", "r²SCAN": {"program": "VASP, shifted towards our DFT code", "charge": 0, "energy_eV": 0.84}, "HSE06": {"program": "our DFT code", "charge": 0, "energy_eV": 0.49, "by_charge_with_fermi_level_at_valence_band_top_eV": {"0": 0.49}}, "rev-vdW-DF2": {"program": "VASP, shifted towards our DFT code", "charge": 0, "energy_eV": 0.84}, "agreement": {"on_the_sign": "they agree", "spread_eV": 0.35, "spread_as_percent_of_the_mean_size": 48}}, "explaining_quantities": {"about": "These are for the first supercell, and the charges that came out stable, except those whose energy is only an estimate. Each functional relaxes from the last one's structure, and stops once it's predicted to gain under 8 meV more (16 in r²SCAN, after its first step), so distances may be a few hundredths of an Å off its own minimum, or still the last one's. One k-point can split bonds that should be equal, by as much as 6% for a soft centre in a narrow gap, and so a splitting of that size doesn't show a real distortion. A guest's move off its site may be false too. Orbitals are Kohn–Sham ones at the supercell's one k-point, which misses the band edges, and count from that functional's own valence-band top with no correction for the cell's charge, so they aren't transition levels. The nearest atoms needn't all be bonded.", "host_band_edges_on_r²SCAN's_structure_with_the_mean_potentials_aligned": {"r²SCAN": {"valence_band_top_eV": 0.0, "conduction_band_bottom_eV": 0.57}, "HSE06": {"valence_band_top_eV": -0.23, "conduction_band_bottom_eV": 0.69}}, "host_static_permittivity_in_r²SCAN_principal_values": [12.4, 12.4, 12.4], "r²SCAN": {"moments_and_shares": "within VASP's atomic spheres", "by_charge": {"0": {"no_atom_moved_in_this_functional": true, "nearest_atoms_Å": {"Si": [2.43, 2.44, 2.53, 2.55, 2.6, 2.91], "Ge": [2.77, 2.79, 2.79, 2.8]}, "largest_move_of_a_host_atom_Å": 0.13, "the_cell's_moment_μB": 0, "highest_filled_orbital": {"eV": -0.1, "percent_on_the_guest": 18}, "lowest_empty_orbital": {"eV": 1.13, "percent_on_the_guest": 15}}}}, "HSE06": {"moments_and_shares": "Hirshfeld's and Voronoi's, in our DFT code", "by_charge": {"0": {"nearest_atoms_Å": {"Si": [2.42, 2.43, 2.53, 2.53, 2.62, 2.92], "Ge": [2.77, 2.79, 2.81, 2.81]}, "largest_move_of_a_host_atom_Å": 0.12, "the_cell's_moment_μB": 0, "highest_filled_orbital": {"eV": -0.14, "percent_on_the_guest": 7}, "lowest_empty_orbital": {"eV": 1.5, "percent_on_the_guest": 4}}}}, "DD-RSH-CAM": {"moments_and_shares": "Hirshfeld's and Voronoi's, in our DFT code", "by_charge": {"0": {"nearest_atoms_Å": {"Si": [2.42, 2.43, 2.53, 2.54, 2.62, 2.91], "Ge": [2.77, 2.79, 2.81, 2.81]}, "largest_move_of_a_host_atom_Å": 0.12, "the_cell's_moment_μB": 0, "highest_filled_orbital": {"eV": -0.16, "percent_on_the_guest": 5}, "lowest_empty_orbital": {"eV": 1.42, "percent_on_the_guest": 3}}}}}, "structure": {"host": {"relaxed_in": "r²SCAN", "relaxed_by": "our DFT code", "cell": {"a": 3.886, "c": 5.493}, "sites": [["Ge", "1a", 0, 0, 0], ["Si", "1c", 0.5, 0.5, 0.5], ["Si", "2g", 0, 0.5, 0.2549]], "starting_structure": "an ordered model of a disordered alloy, made by putting other elements into a structure from the Materials Project or the Crystallography Open Database and relaxing it with the learned potential PET-OMat"}, "defect_in_r²SCAN": {"supercell_vectors_Å": [[-3.886, -7.771, -5.493], [3.886, -7.771, 5.493], [-7.771, 3.886, 5.493]], "the_16_nearest_atoms_from_the_guest_by_charge_Å": {"0": [["Si", 2.04, -0.01, 1.33], ["Si", -2.07, 0.0, 1.31], ["Si", -0.02, 1.96, -1.59], ["Si", 0.0, -1.98, -1.59], ["Si", -0.02, -0.01, 2.6], ["Ge", 1.97, 1.94, -0.14], ["Ge", 1.97, -1.97, -0.12], ["Ge", -1.98, -1.96, -0.14], ["Ge", -2.0, 1.96, -0.15], ["Si", -0.01, -0.01, -2.91], ["Si", 0.0, 1.93, 3.93], ["Si", -0.01, -1.95, 3.93], ["Si", 1.92, 3.87, 1.26], ["Si", -1.94, -3.89, 1.25], ["Si", -1.96, 3.89, 1.25], ["Si", 1.94, -3.9, 1.27]]}}}, "notes": {"on all the methods": ["Charges from +4 to 0 were calculated, in a supercell of 48 atoms whose images lie 10.3 Å apart. There, at one mean-value k-point, away from Γ, VASP relaxed 47 defect structures with PBEsol, and then, with r²SCAN, the best at each charge that the defect held. A relaxation stops, often at its first step in the second functional, once it is predicted to gain under 4 meV more in the first or 8 meV in the second (16 after its first step), and that gain is counted. One that runs out of steps may have up to 50 meV left. The size correction (after Kumagai and Oba) uses a static permittivity of 12.4. Of the structures in PBEsol, 24 began from random places, at charges of +1 and 0, and eight of these came to no usable end. Where PBEsol left other forms near the best there, the lowest few were relaxed in r²SCAN too. Last, three in PBEsol began from the best structure of a nearby charge. That stage found no clearly lower state that is counted. Since the first supercell's size can decide between close structures, one more of them, at a charge of 0, was relaxed in r²SCAN in a larger one too. No clearly lower state came of that.", "Only its likeliest places and some random ones were calculated, so a lower one may have been missed.", "A guest that takes a host atom's site, and leaves that atom between the others, can count as this defect too, but the search often misses such forms. The values aren't compared with those of the two as separate defects, which may cost less.", "Only the nearest neighbours are listed, so longer bonds may be left out.", "Every value leaves out spin–orbit coupling, which in r²SCAN narrows the host's gap by 0.04 eV (7%).", "The host was relaxed with its symmetry kept. On a coarser k-mesh that both codes took, VASP's gap with the supercell's PAW files differs from our DFT code's in HSE06 by +0.010 eV (+1.1%), and in DD-RSH-CAM by +0.031 eV (+3.5%).", "DD-RSH-CAM's share of exact exchange comes from the electronic permittivity in r²SCAN, and wasn't made self-consistent. Fitted to the screening in the random-phase approximation on r²SCAN's bands, its inverse range is 1.23 Å⁻¹.", "The search can still miss a lower structure. In 91 settled defects of a random sample, twelve further random starting structures at each charge that they held lowered the least energy at some Fermi level by over 0.1 eV in 11, in r²SCAN's first supercell. The median of those falls was 0.4 eV (17% of the gap), and the largest 1.9 eV. Counting unstable charges too, 27 of 424 states fell by over 0.1 eV. This record's values include no such further random structures.", "To scale any error here, 0.1 eV is 11% of this crystal's gap in HSE06. The tests and other runs of ours that the methods' notes cite mostly used earlier builds of the programs."], "on r²SCAN": ["Aligned by the mean electrostatic potential, HSE06's valence-band top lies 0.23 eV below r²SCAN's, and its conduction-band bottom 0.12 eV above r²SCAN's, whose gap is 0.57 eV with the supercell's settings. Unless it is said below, a deep level stays put while those edges move, so its depth changes by that edge's shift.", "With r²SCAN, VASP also relaxed the states that are stable or nearly so in a larger supercell, of 96 atoms whose images lie 13.5 Å apart, and corrected them likewise. That changed their energies by +0.07 eV at +1 and −0.01 eV at 0. In that cell they and the perfect crystal were last relaxed with four k-points in place of one, which by itself changed their energies by up to 0.01 eV, except that a state with a trapped or a widely spread carrier kept one, and takes that change from a state without it. The results include those changes, while the structures are the first cell's. Any other charge takes the change of the nearest one that was repeated. Counting from the valence-band top, the first cell alone gave no level in the gap.", "The defect is neutral at every Fermi level, with no level in the gap. No positive state was found to be stable in the gap (though the crossing (+1/0) lies only 0.24 eV inside the valence band).", "At a charge of 0, it has 6 Si at 2.43 to 2.91 Å and 4 Ge at 2.77 to 2.80 Å.", "These energies put the crystal 8 meV per atom above its competing phases of other formulas, which is within the functional's error, so it is taken as level with them, which narrows the chemical potentials' range or fixes them. From its element at 0 K, whatever else that would form, it costs 1.02 eV less.", "Where Pd has a partly filled d or f shell, its levels are less sure, since r²SCAN misplaces such a shell. No run was made at a negative charge, since the search stops where PBEsol shows no level of the defect's own for more electrons, so such a state isn't ruled out.", "With the Fermi level at the valence-band top, the formation energy is 4.83 eV at a charge of +4 and 3.51 eV at +3. By these runs those charges are never stable, and in a larger cell the defect may not keep them.", "At a charge of +2 and +1, where it isn't stable, the last carriers may be the band's own, which only so small a cell holds near the defect.", "The chemical potentials rest on energies at 0 K in r²SCAN, by our DFT code, of the elements, the host and any competing phases, each relaxed within its symmetry and searched for lower magnetic states in small cells. Those phases were picked from lists of known and predicted crystals by earlier calculations and learned potentials' estimates, so one may have been missed. Unmeasured cells that seem to be only the host with a little of the guest weren't counted."], "on HSE06": ["Our DFT code then relaxed the perfect cell and five of the defect's structures in HSE06, on the same lattice. The perfect cell's atoms hardly moved. The valence-band top and the gap of 0.91 eV are HSE06's by our DFT code for the crystal's own cell, whose atoms were relaxed likewise, but on a k-mesh and with its symmetry kept. That narrowed the gap by 0.01 eV.", "At each structure's end our DFT code searched for a lower electronic state, with the net spin free. The atoms were held in that search, so it can miss a state that is lower only once they have moved. For the states that count it found none more than 0.03 eV lower.", "With r²SCAN, VASP also relaxed the states that are stable or nearly so in a larger supercell, of 96 atoms whose images lie 13.5 Å apart, and corrected them likewise. That changed their energies by +0.07 eV at +1 and −0.01 eV at 0. In that cell they and the perfect crystal were last relaxed with four k-points in place of one, which by itself changed their energies by up to 0.01 eV, except that a state with a trapped or a widely spread carrier kept one, and takes that change from a state without it. HSE06 wasn't run in that cell, and its energies at those charges are given the same changes. Any other charge takes the change of the nearest one that was repeated.", "The defect is neutral at every Fermi level, with no level found in the gap. No positive state was found to be stable in the gap (though the crossing (+1/0) lies only 0.16 eV inside the valence band). No negative state was found to be stable in the gap.", "Counting from the valence-band top, the study from r²SCAN's energies, in HSE06's gap of 0.92 eV on r²SCAN's structure, has no level in the gap.", "At a charge of 0, it has 6 Si at 2.42 to 2.92 Å and 4 Ge at 2.77 to 2.81 Å.", "The defect's own relaxation in HSE06 gained 0.02 eV at +4, 0.01 eV at +3, 0.01 eV at +2, 0.00 eV at +1 and 0.01 eV at 0.", "Where Pd has a partly filled d or f shell, its levels are less sure, since its starting structures and spins come from semilocal functionals, and a hybrid too can misplace such a shell. No run was made at a negative charge, since the search stops where PBEsol shows no level of the defect's own for more electrons, so such a state isn't ruled out."], "on DD-RSH-CAM": ["Our DFT code then relaxed the perfect cell and five of the defect's structures in DD-RSH-CAM, on the same lattice. The perfect cell's atoms hardly moved. The valence-band top and the gap of 0.86 eV are DD-RSH-CAM's by our DFT code for the crystal's own cell, whose atoms were relaxed likewise, but on a k-mesh and with its symmetry kept. That narrowed the gap by 0.03 eV. DD-RSH-CAM's share of exact exchange falls from 100% at short range to 8% at long range, which is the inverse of the crystal's electronic permittivity, and is half way between at 0.4 Å.", "At each structure's end our DFT code searched for a lower electronic state, with the net spin free. The atoms were held in that search, so it can miss a state that is lower only once they have moved. For the states that count it found none more than 0.03 eV lower.", "With r²SCAN, VASP also relaxed the states that are stable or nearly so in a larger supercell, of 96 atoms whose images lie 13.5 Å apart, and corrected them likewise. That changed their energies by +0.07 eV at +1 and −0.01 eV at 0. In that cell they and the perfect crystal were last relaxed with four k-points in place of one, which by itself changed their energies by up to 0.01 eV, except that a state with a trapped or a widely spread carrier kept one, and takes that change from a state without it. DD-RSH-CAM wasn't run in that cell, and its energies at those charges are given the same changes. Any other charge takes the change of the nearest one that was repeated.", "The defect is neutral at every Fermi level, with no level found in the gap. No positive state was found to be stable in the gap (though the crossing (+1/0) lies only 0.13 eV inside the valence band). No negative state was found to be stable in the gap.", "Counting from the valence-band top, the study from r²SCAN's energies, in HSE06's gap of 0.9 eV, has no level in the gap.", "At a charge of 0, it has 6 Si at 2.42 to 2.91 Å and 4 Ge at 2.77 to 2.81 Å.", "The defect's own relaxation in DD-RSH-CAM gained 0.01 eV at +4, 0.00 eV at +3, 0.01 eV at +2, 0.00 eV at +1 and 0.01 eV at 0.", "Where Pd has a partly filled d or f shell, its levels are less sure, since its starting structures and spins come from semilocal functionals, and a hybrid too can misplace such a shell. No run was made at a negative charge, since the search stops where PBEsol shows no level of the defect's own for more electrons, so such a state isn't ruled out."]}, "run_times": ["HSE06 single point, with a search for lower states, in our DFT code (48 atoms): 95 s on 8 vCPUs (AMD EPYC).", "HSE06 relaxation, with a search for lower states, in our DFT code, 6 runs (48 to 49 atoms): 81 to 713 s each on 8 vCPUs (AMD EPYC, Intel Xeon).", "HSE06 band edges of the host in our DFT code, 2 runs (4 atoms): 7 to 11 s each on 16 vCPUs (AMD EPYC, Intel Xeon).", "HSE06 relaxation of the host's own cell in our DFT code (4 atoms): 11 s on 8 vCPUs (Intel Xeon).", "DD-RSH-CAM single point, with a search for lower states, in our DFT code (48 atoms): 224 s on 8 vCPUs (Intel Xeon).", "DD-RSH-CAM relaxation, with a search for lower states, in our DFT code, 6 runs (48 to 49 atoms): 62 to 512 s each on 8 vCPUs (AMD EPYC, Intel Xeon).", "DD-RSH-CAM band edges of the host in our DFT code, 2 runs (4 atoms): 9 to 14 s each on 16 vCPUs (AMD EPYC, Intel Xeon).", "DD-RSH-CAM relaxation of the host's own cell in our DFT code (4 atoms): 11 s on 8 vCPUs (AMD EPYC).", "HSE06 single point of a reference in our DFT code (1 atoms): 12 s on 8 vCPUs (AMD EPYC).", "r²SCAN single point, with a search for lower states, in our DFT code, 2 runs (48 to 49 atoms): 23 to 24 s each on 8 vCPUs (AMD EPYC).", "r²SCAN single point of a reference in our DFT code (1 atoms): 3 s on 8 vCPUs (AMD EPYC)."]}